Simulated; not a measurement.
{"formula": "FeNiB", "space_group": "Pnma", "property": "Bader charges", "method": {"name": "r²SCAN, with Bader's analysis of the density", "program": "our DFT code", "known_error": "In our tests on over 100 crystals, our DFT code's and VASP's mean charges of an element differed by 0.01 e in the median, and by about 0.3 e at most, in perchlorates, where our DFT code's match a calculation with all the electrons."}, "notes": ["A Bader charge is not an oxidation state: in a salt it's usually smaller, and in an alloy it also counts how the atoms share the space.", "Our own script averages the atoms' charges, and gives any maximum of the density on a bond between two like atoms of a non-metal or metalloid to those atoms.", "Electrons between the atoms, as in an electride, count as an atom's unless the density has a maximum there.", "The remaining notes are on the crystal's structure and ground state.", "r²SCAN puts the magnetic metals Cr, Fe and Co too low in energy beside many of their compounds, so one that has been made can seem unstable, most of all where that element is among its competing phases.", "r²SCAN can give a metal moments that are too large, or that the real one lacks, and can choose the wrong order."], "structure": {"cell": {"a": 5.522, "b": 3.096, "c": 6.334}, "sites": [["Fe", "4c", 0.0255, 0.25, 0.1646], ["Ni", "4c", 0.146, 0.25, 0.5633], ["B", "4c", 0.2667, 0.25, 0.8687]], "relaxed_in": "r²SCAN", "starting_structure": "a calculated one from the Open Quantum Materials Database"}, "values": {"mean_charges_e": {"Fe": 0.65, "Ni": -0.15, "B": -0.5}, "mean_basin_volumes_Å3": {"Fe": 9.3, "Ni": 9.7, "B": 8.1}}, "ground_state": {"method": "r²SCAN", "program": "our DFT code", "energy_above_hull_meV_per_atom": 7, "magnetic_order": "ferromagnetic"}, "run_times": {"this_property": ["Our DFT code, r²SCAN single point with Bader charges (12 atoms, 840 k-points, spin-polarised): 45 s on 16 vCPUs (AMD EPYC)."]}}